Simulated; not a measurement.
{"material": "amorphous Nb₆₃Ti₃₇ oxide", "family": "optical oxide films and glasses", "design": {"base": "Ti", "second": "Nb", "second_percent": 63, "third": null, "third_percent": 0, "fourth": null, "fourth_percent": 0}, "nominal_atomic_percent": {"Nb": 19.0, "O": 69.83, "Ti": 11.16}, "method": "One cell of this glass, which learned potentials quenched from the melt and DFT then relaxed. One cell's values scatter about the glass's. Springs kept the hot anions from pairing. So fast a quench leaves more disorder than a real glass has, and the composition may really crystallise or unmix. VASP then calculated the cells in r²SCAN+rVV10 at one k-point, without spin. A learned potential proposes how the ions follow a strain or a field, and directions in which it slides are pinned. That can leave one cell's modulus a fifth too high. The moduli are Voigt's averages, an upper bound. Neighbours are counted within 1.32 times the cation's usual distance to its three nearest anions, and their means are over the cations. The mean bond length averages each kind of bond's median. The formation energy is from the elements' crystals and molecules, with no correction. The electrons' responses are plain r²SCAN's. The spectrum is of independent electrons on a finer mesh, with the empty bands raised by HSE06's shift. Tauc's line is fitted where α is 30,000 to 200,000 per cm, and no gap is given where it ends well below the cells' lowest transitions. The index is at 633 nm, from ε∞ in a finite field, with that spectrum's dispersion.", "check_against_measurements": {"summary": "Against measurements on dense films and bulk glasses of oxides and oxynitrides, this method's mean error, and its root-mean-square error in a change, were: density 1% low and 5% (45 cases); Young's modulus 18% low and 21% (29 cases); index 1% high and 3% (34 cases); dielectric constant κ 3% low and 37% (76 cases); Tauc gap 13% low and 23% (31 cases, and 1 with no value). Over amorphous materials of all sorts, they were 1% high and 2% for 50 bond lengths, and 1% high and 13% for 53 coordination numbers. No formation energy or thermal conductivity was compared.", "properties": {"density": {"bar": "met", "least_change_taken_as_resolved": "12%"}, "Young's modulus": {"bar": "missed, with an error in a change of 21% (23% among films), against a bar of 11% and 64% for predicting no change", "least_change_taken_as_resolved": "26%"}, "refractive index": {"bar": "missed, with an error in a change of 4.1% among films, against a bar of 3.5% and 19% for predicting no change", "least_change_taken_as_resolved": "7%"}, "dielectric constant κ": {"bar": "missed, with an error in a change of 37% (45% among films), against a bar of 15% and 90% for predicting no change", "least_change_taken_as_resolved": "57%"}, "Tauc gap": {"bar": "missed, with an error in a change of 23%, against a bar of 9% and 39% for predicting no change", "least_change_taken_as_resolved": "26%"}, "mean bond length": {"bar": "missed, with an error in a change of 2.7% among films, against a bar of 2% and 22% for predicting no change", "least_change_taken_as_resolved": "4%"}, "mean coordination number": {"bar": "missed, with an error in a change of 13% (15% among films), against a bar of 10% and 69% for predicting no change", "least_change_taken_as_resolved": "17%"}}}, "atoms_in_the_cell": {"Nb": 20, "O": 72, "Ti": 11}, "density_g_per_cm3": 4.261, "youngs_modulus_gpa": 79.268, "mean_coordination": 5.419, "mean_bond_length_angstrom": 1.925, "formation_energy_ev_per_atom": -2.99, "static_dielectric_constant": 26.957, "refractive_index": 2.262, "tauc_gap_ev": 4.14, "bulk_modulus_gpa": 49.874, "shear_modulus_gpa": 32.09, "electronic_dielectric_constant": 4.828, "hse06_gap_between_levels_at_gamma_ev": 4.145, "failures": [], "structure_from_the_learned_potential": {"cubic_cell_side_angstrom": 11.095, "positions_angstrom": {"Nb": [[9.586, 4.617, 0.601], [7.117, 7.535, 10.713], [11.084, 1.922, 7.236], [0.15, 9.263, 6.163], [7.575, 9.897, 3.81], [3.908, 11.055, 4.276], [8.252, 1.799, 5.908], [5.454, 2.457, 2.503], [2.716, 9.179, 8.774], [3.131, 2.984, 4.683], [8.493, 1.598, 1.835], [3.77, 7.724, 0.236], [5.072, 5.498, 6.419], [5.63, 11.087, 7.542], [3.437, 7.449, 3.681], [7.702, 8.03, 6.904], [0.275, 5.425, 8.356], [5.411, 1.888, 10.441], [10.99, 10.562, 2.676], [6.902, 4.423, 9.161]], "O": [[2.878, 9.449, 10.9], [1.647, 10.453, 2.265], [10.395, 8.769, 2.383], [7.264, 1.851, 3.244], [6.657, 0.205, 9.403], [2.154, 11.037, 9.087], [10.188, 6.68, 9.079], [10.325, 2.028, 5.612], [4.916, 1.732, 4.246], [5.096, 6.947, 2.843], [2.452, 1.135, 4.538], [6.694, 4.58, 7.375], [3.089, 7.459, 9.481], [11.078, 3.637, 0.237], [6.329, 6.221, 9.692], [0.391, 1.671, 9.435], [10.66, 3.787, 7.89], [5.198, 3.894, 9.84], [3.235, 9.23, 4.258], [3.857, 5.826, 0.147], [2.029, 1.549, 0.715], [5.564, 8.431, 0.166], [8.808, 10.902, 2.474], [7.185, 2.563, 9.538], [4.403, 3.838, 5.831], [4.146, 0.318, 2.305], [8.597, 4.746, 10.076], [0.483, 8.975, 9.371], [8.964, 8.213, 0.009], [9.077, 1.522, 11.019], [1.908, 6.418, 3.644], [2.915, 7.915, 1.828], [9.408, 10.462, 9.354], [8.854, 3.535, 1.917], [6.584, 1.483, 6.724], [4.37, 11.022, 6.128], [1.701, 4.108, 4.998], [6.17, 4.187, 2.476], [4.519, 1.509, 8.521], [6.091, 7.214, 6.929], [8.022, 8.583, 5.061], [4.335, 0.417, 10.795], [3.647, 3.488, 3.042], [6.675, 1.56, 0.935], [11.05, 10.391, 4.553], [0.08, 0.024, 7.374], [4.07, 5.437, 8.001], [8.177, 3.54, 5.264], [8.642, 6.366, 6.518], [0.112, 10.942, 0.194], [8.367, 0.195, 5.014], [7.854, 8.158, 8.907], [10.257, 6.174, 1.277], [5.823, 10.216, 3.961], [1.588, 5.302, 9.597], [10.338, 5.154, 4.669], [3.982, 6.602, 5.337], [6.513, 5.583, 4.776], [7.479, 6.35, 1.05], [8.43, 6.295, 3.35], [6.913, 9.881, 7.057], [10.611, 1.422, 2.125], [1.834, 9.05, 7.049], [4.418, 9.665, 8.372], [1.917, 2.222, 7.152], [7.638, 8.634, 2.383], [4.561, 2.689, 0.826], [1.128, 6.028, 6.868], [9.008, 1.626, 7.764], [9.777, 8.758, 7.276], [2.843, 3.172, 9.745], [0.24, 7.749, 5.204]], "Ti": [[8.538, 5.344, 5.033], [6.574, 5.889, 2.956], [8.322, 0.926, 9.415], [2.992, 0.001, 0.923], [9.115, 7.559, 1.946], [3.442, 4.94, 9.682], [9.766, 8.452, 9.322], [0.184, 10.836, 9.49], [2.689, 1.737, 8.735], [0.307, 1.762, 0.346], [0.832, 5.797, 5.016]]}}, "structure_relaxed_by_dft": {"cubic_cell_side_angstrom": 11.128, "positions_angstrom": {"Nb": [[9.554, 4.673, 0.616], [7.154, 7.509, 10.747], [0.046, 1.875, 7.368], [0.12, 9.31, 6.194], [7.606, 9.926, 3.786], [3.945, 11.089, 4.236], [8.367, 1.796, 5.909], [5.443, 2.494, 2.485], [2.66, 9.277, 8.791], [3.146, 2.99, 4.696], [8.499, 1.602, 1.854], [3.787, 7.766, 0.206], [5.114, 5.5, 6.406], [5.685, 0.039, 7.518], [3.452, 7.46, 3.662], [7.737, 8.049, 6.919], [0.321, 5.398, 8.425], [5.445, 1.973, 10.485], [11.018, 10.618, 2.667], [6.976, 4.438, 9.155]], "O": [[2.943, 9.544, 10.966], [1.661, 10.543, 2.285], [10.445, 8.806, 2.395], [7.243, 1.824, 3.225], [6.64, 0.244, 9.45], [2.008, 11.088, 9.17], [10.273, 6.668, 9.134], [10.408, 2.018, 5.722], [4.925, 1.738, 4.215], [5.138, 6.968, 2.855], [2.483, 1.13, 4.534], [6.749, 4.575, 7.368], [3.071, 7.576, 9.507], [11.018, 3.67, 0.202], [6.35, 6.201, 9.727], [0.097, 1.621, 9.532], [10.739, 3.762, 7.962], [5.276, 3.907, 9.896], [3.284, 9.246, 4.221], [3.906, 5.877, 0.083], [1.911, 1.602, 0.708], [5.608, 8.422, 0.153], [8.834, 10.912, 2.456], [7.252, 2.594, 9.599], [4.449, 3.829, 5.831], [4.139, 0.345, 2.214], [8.648, 4.814, 10.069], [0.461, 8.991, 9.424], [9.006, 8.188, 0.016], [9.04, 1.471, 11.102], [1.91, 6.439, 3.691], [2.918, 7.884, 1.811], [9.363, 10.444, 9.428], [8.824, 3.549, 1.904], [6.662, 1.462, 6.692], [4.452, 11.039, 6.068], [1.732, 4.108, 5.082], [6.191, 4.2, 2.475], [4.709, 1.667, 8.422], [6.126, 7.216, 6.937], [8.023, 8.632, 5.08], [4.051, 0.692, 10.571], [3.637, 3.532, 3.055], [6.619, 1.556, 0.936], [11.071, 10.403, 4.55], [0.021, 11.092, 7.452], [4.123, 5.431, 8.022], [8.245, 3.53, 5.239], [8.68, 6.384, 6.518], [0.039, 10.945, 0.29], [8.421, 0.194, 4.992], [7.897, 8.09, 8.942], [10.304, 6.184, 1.321], [5.852, 10.277, 3.877], [1.668, 5.295, 9.642], [10.397, 5.16, 4.686], [4.03, 6.598, 5.32], [6.551, 5.586, 4.783], [7.557, 6.298, 1.04], [8.469, 6.313, 3.366], [6.944, 9.888, 7.145], [10.591, 1.463, 2.179], [1.821, 9.113, 7.059], [4.329, 9.883, 8.384], [1.95, 2.058, 7.311], [7.671, 8.62, 2.389], [4.532, 2.757, 0.82], [1.15, 6.023, 6.929], [9.015, 1.601, 7.796], [9.781, 8.76, 7.321], [2.901, 3.129, 9.73], [0.226, 7.761, 5.288]], "Ti": [[8.594, 5.35, 5.039], [6.616, 5.912, 2.965], [8.329, 0.916, 9.441], [2.928, 0.065, 0.891], [9.188, 7.589, 1.95], [3.505, 4.905, 9.689], [9.796, 8.424, 9.348], [0.086, 10.844, 9.602], [2.942, 1.613, 8.846], [0.186, 1.792, 0.361], [0.853, 5.805, 5.072]]}}, "run_times": ["melt and quench on the learned potential PET-MAD-S 1.6, 6 runs (96 to 103 atoms): 3,905 to 5,103 s each on 4 vCPUs (Intel Xeon).", "r²SCAN+rVV10 relaxation in VASP, 6 runs (96 to 103 atoms): 525 to 2,085 s each on 16 vCPUs (AMD EPYC, Intel Xeon).", "r²SCAN response to a field in VASP, 4 runs (96 to 103 atoms): 1,938 to 4,018 s each on 16 vCPUs (AMD EPYC, Intel Xeon).", "r²SCAN+rVV10 force constants in VASP, 4 runs (96 to 103 atoms): 627 to 837 s each on 16 vCPUs (AMD EPYC, Intel Xeon).", "r²SCAN+rVV10 elastic constants in VASP, 5 runs (96 to 103 atoms): 977 to 2,019 s each on 16 vCPUs (AMD EPYC, Intel Xeon).", "HSE06 levels in VASP, 4 runs (96 to 103 atoms): 210 to 528 s each on 16 vCPUs (AMD EPYC, Intel Xeon).", "r²SCAN optical spectrum in VASP, 4 runs (96 to 103 atoms): 498 to 1,816 s each on 16 vCPUs (AMD EPYC).", "r²SCAN response to a field in VASP (again, by damped steps, as the Born charges had missed their sum rule) (103 atoms): 5,312 s on 16 vCPUs (AMD EPYC).", "r²SCAN response to a field in VASP (again, by damped steps, as the Born charges had missed their sum rule), with no result: 7,841 s on 16 vCPUs (AMD EPYC).", "r²SCAN+rVV10 elastic constants in VASP, with no result: 1,165 s on 16 vCPUs (AMD EPYC)."]}